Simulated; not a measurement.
{"title": "A matched pair for the selective deposition of Ru: Ru(PhEt)(Et-chd), with no inhibitor, on Co(0001) and on SiO₂", "precursor": "Ru(PhEt)(Et-chd) [(1-ethyl-1,4-cyclohexadiene)(ethylbenzene)ruthenium]", "co-reactant": "H₂ [hydrogen]", "series": ["Selective deposition: Ru(PhEt)(Et-chd) [(1-ethyl-1,4-cyclohexadiene)(ethylbenzene)ruthenium], with no inhibitor, on two surfaces. The first is each member in turn, and the second is amorphous SiO₂ with 4.1 OH per nm²", "Selective deposition: each precursor, with no inhibitor, on two surfaces. The first is bare Co(0001), and the second is amorphous SiO₂ with 4.1 OH per nm²"], "method": "Plane-wave PAW DFT, on periodic slabs. Learned potentials quenched any glass and proposed the poses and paths, and r²SCAN+rVV10 refined the lowest, so it gives the structures, bond lengths and charges. The other functionals' energies are single points on those structures, with hybrids only where the slab has a gap. A lower pose or path may exist, and only a few sorts of first reaction were searched.", "known_errors": "Such calculations failed our test of whether they predict a measured selectivity. A kinetic rule, which we fixed beforehand, turned their energies into a call of growth on one surface, on the other, or with no selectivity. It was right for 22 of 50 published cases (44%), where always saying “no selectivity” is right for 25. Of the 25 selective cases it got 6 and had 3 backwards, and it called 9 of the other 25 selective. Where all the functionals agreed it was right for 19 of 38. On 24 further cases it got 11, as does that same guess. This tests the slabs, the energies and that rule together, and says nothing of any one energy's accuracy. The simpler comparisons of rates that are given here weren't tested themselves, and neither they nor the methods' agreement should be read as a forecast of whether or where a film grows. Each surface is one small, ideal patch, which is taken to stay as it is. A rate is that of the most reactive site that was found, however scarce, so a face with few such sites can seem as reactive as one with many. Steps, grain boundaries, dirt, later reactions, the precursor's decomposition in the gas and the growth of nuclei are left out, so a ratio of first steps' rates isn't a film's selectivity. This method's transition states missed our check against measurements: r²SCAN+rVV10 put 18 of 19, mostly of small molecules on silicon and metals, lower against the gas than experiments do, and was off by 0.38 eV on average (76% of their mean size, or 3.7 decades in a rate at 250 °C), and rev-vdW-DF2 by 0.30 eV (59%). A second check judged r²SCAN+rVV10's mean errors by pass marks that we fixed beforehand. Its measurements are mostly of small molecules, and its desorptions mostly of weakly bound ones, near 200 K. The 55 free-energy barriers to desorption from metals were 22% off, mostly too high, which passes, but is no better than guessing one value for all (rev-vdW-DF2 was 30% off, mostly too low, and misses). Without Au and Ag r²SCAN+rVV10's error is 32%, which would miss. The 31 on bare oxides and graphite were 18% off, which passes (rev-vdW-DF2 was 29% off, and misses). The 20 prefactors of desorption were 1.5 decades off, mostly too high, which only just passes, but is no better than guessing one value for all. The 16 free-energy barriers to a first reaction on metals were 26% off, mostly too low, which misses (rev-vdW-DF2 was 26% off, mostly too low, and misses). The 14 free-energy barriers to a layer's decomposition on metals were 51% off, mostly too high, which misses, and is no better than guessing one value for all (rev-vdW-DF2 was 50% off, and misses). The worst was four times too high, in a perfect layer that left its fragments no free site, and 3 more layers gave no value. The 10 chances that a precursor reacts at a collision were 4.2 decades off, too high in 8, which misses, and is no better than guessing one value for all (rev-vdW-DF2 was 4.0 decades off, too high in 8, and misses). About half of those references are our estimates from the dose that saturates a face, whereas the calculation is for its best site. The 12 chances that H₂ or CH₄ reacts at a collision with a metal were 1.6 decades off, too high in 12, which passes (rev-vdW-DF2 was 1.0 decades off, too high in 10, and passes). The 43 full layers' densities were 27% off, which misses. On metals the outcome was right for 42 of 43 molecules that react on heating, and 18 of 27 that leave whole, which misses. Another 5 of its slowest cases hadn't ended. No rate was checked for a precursor of Mo, Ru or Hf, on a native oxide, or for any precursor on a layer. The SiO₂ slab isn't in its lowest form. The values here count from the slab as it was prepared, unless they say otherwise.", "definitions": "Energies are electronic ones, in eV, with no zero-point term. A binding energy, a top and a reaction energy count from the surface and the molecule apart, and are negative where they lie lower. A reaction's top is its highest saddle, or what stands in for one, and its products may lie higher still. Its barrier is that top above the whole molecule's bound state, as it's given. No barrier was searched between that state and the gas or a path's start, so the desorption barrier is taken as the binding's size. A reaction's values are those of the site where its path was followed, and its product may lie lower at another. A table of the fastest reaction's rates takes each method's own fastest at each temperature. A star marks what is bound to the surface, and ·H a molecule or ligand that has taken up a hydrogen.", "rates": {"about": "Rates are by transition-state theory, from each named method's energies on r²SCAN+rVV10's structures, with a value for each temperature. The spread is the range of the methods' logarithms. rev-vdW-DF2 and optB88-vdW are close kin, so their agreement shows little. Gases are ideal, with their translation, rigid rotation, symmetry number and spin. Calculated vibrations are r²SCAN+rVV10's harmonic ones, of the whole molecule and of the surface's light atoms that it engages. A small imaginary one counts as real, and any under 50 cm⁻¹ is raised to that. Estimated vibrations come from a rule of ours, which turns a gas's rigid motions into soft vibrations and is fitted to calculated ones, so their prefactors are only typical ones. On 919 calculated states, most of them outside that fit, it misses the free energy's thermal part by 12% on average (about 13-fold in a rate at 280 °C), and by far more with bulky ligands, so it's shifted to match a like calculated state where there is one. Where H₂ meets a precursor's fragment, the estimate for a top or an added product is instead the median of the like calculated ones, which misses those by 7% on average. Every site is taken to cover 0.2 nm², to match the calculated one, to ignore its neighbours and to trap each molecule that strikes it while it's empty. Desorption follows from that by detailed balance. “At once” marks a constant over kT/h, about 10¹³ s⁻¹, where this theory fails and no spread is given. A reaction's rate is how fast an unreacted site is converted for good, if that were its only reaction. A product can fall back until its by-product leaves, or until a further step uses it up, which is assumed to take a second. Only the time that a site spends unreacted is counted, so a rate can exceed that step's. An H atom that splits off an arriving molecule on a metal is assumed not to return. The rate includes the wait for a molecule, so it can't exceed the collisions, and methods that all reach that limit may still differ on the barrier. Tunnelling, other conformers and a weakly bound molecule's free gliding are left out, so the spread isn't the whole error. These are single steps on an ideal face, and not rates of growth.", "celsius": [150, 250, 350], "pressures_Pa": {"precursor": 10, "co-reactant": 100}}, "surfaces": {"Co(0001)": {"is": "bare Co(0001)", "work_function_eV": {"r²SCAN+rVV10": 5.1}}, "SiO₂": {"is": "amorphous SiO₂ with 4.1 OH per nm²", "note": "This is one patch of 1.5 nm² of one glass, whose sites differ from each other and from other patches'. It has strained small rings, and hollows about 5 Å deep.", "its_form_here": "These are the values of another form of the surface, 0.02 eV below the prepared one in r²SCAN+rVV10, to which it relaxed once a molecule was taken off.", "slab's_band_edges_from_the_vacuum_eV": {"r²SCAN+rVV10": {"highest_filled": -7.92, "lowest_empty": -1.73}, "HSE06-D3(BJ)": {"highest_filled": -8.86, "lowest_empty": -1.54}}}}, "precursor_on_the_clean_surfaces": {"Co(0001)": {"doubts": ["Some of these results are doubtful; see the notes after them."], "whole_molecule": {"shortest_distances_Å": {"its Ru to the face's Co": 2.4, "its C to the face's Co": 2.06}, "its_most_stretched_bond": "Ru–C, by 108%", "bader_charge_of_the_bound_molecule_e": -0.72, "binding_energy_eV": {"r²SCAN+rVV10": -2.25, "rev-vdW-DF2": -1.89, "optB88-vdW": -1.86, "spread": "0.39 eV (17%)"}, "vibrations": "calculated", "desorption": {"log10_prefactor_per_second_at_250_C": 18.4, "log10_rate_constant_per_second": {"r²SCAN+rVV10": [-9.2, -3.9, -0.3], "rev-vdW-DF2": [-4.9, -0.4, 2.6], "optB88-vdW": [-4.6, -0.2, 2.8], "spread": [4.6, 3.7, 3.1]}}}, "fastest_reaction_by_r²SCAN+rVV10_at_250_C": {"equation": "Ru(PhEt)(Et-chd) → Ru(Et-chd)* + PhEt*", "doubts": ["Some of these results are doubtful; see the notes after them."], "sort": "scission of its Ru–PhEt bond", "lengths_at_its_top_Å": {"Ru–C, parting": 5.16}, "bader_charge_of_the_gas's_atoms_at_its_end_e": -0.57, "barrier_eV": {"r²SCAN+rVV10": 0.14, "rev-vdW-DF2": 0.29, "optB88-vdW": 0.09, "spread": "0.20 eV (143%)"}, "reaction_energy_eV": {"r²SCAN+rVV10": -3.01, "rev-vdW-DF2": -2.4, "optB88-vdW": -2.52, "spread": "0.61 eV (20%)"}, "vibrations": "calculated and estimated", "log10_prefactor_per_second_at_250_C": 14.7, "notes_on_the_results": {"doubts": ["A constrained structure stands in for its transition state, so its rate is rough.", "On its path the molecule comes near its periodic image, so the values include that contact."]}}, "log10_rate_of_the_fastest_reaction_per_site_per_second": {"r²SCAN+rVV10": [4.2, 4.1, 4.1], "rev-vdW-DF2": [4.2, 4.1, 4.0], "optB88-vdW": [4.2, 4.1, 4.1], "spread": [0.0, 0.0, 0.1]}, "other_reactions": [{"equation": "Ru(PhEt)(Et-chd) → Ru(PhEt)* + Et-chd*", "doubts": ["Some of these results are doubtful; see the notes after them."], "r²SCAN+rVV10": {"reaction_energy_eV": -3.41}, "notes_on_the_results": {"doubts": ["Its top is a constrained structure, and no saddle.", "On its path the molecule comes near its periodic image, so the values include that contact.", "Its reaction energy is that of a lower form of the product, to which no way was calculated."]}}], "notes_on_the_results": {"doubts": ["The bound molecule has a bond far longer than in the gas (Ru–C, by 108%), so it's only loosely called whole. Its binding, and the barriers that count from it, are those of a molecule that has already opened or partly come apart."]}}}, "co_reactant_on_the_clean_surface": {"Co(0001)": {"cell": "0.84 nm², 64 atoms before the gas, 3×3 k-points and 510 eV", "whole_molecule": {"shortest_distances_Å": {"its H to the face's Co": 1.62}, "its_most_stretched_bond": "H–H, by 18%", "bader_charge_of_the_bound_molecule_e": -0.08, "binding_energy_eV": {"r²SCAN+rVV10": -0.34, "rev-vdW-DF2": -0.27, "optB88-vdW": -0.21, "spread": "0.13 eV (38%)"}, "vibrations": "calculated", "desorption": {"log10_prefactor_per_second_at_250_C": 14.1, "log10_rate_constant_per_second": {"r²SCAN+rVV10": [10.8, 11.4, 11.9], "rev-vdW-DF2": [11.6, 12.1, 12.4], "optB88-vdW": [12.4, 12.7, 12.9], "spread": [1.6, 1.3, 1.0]}}}, "fastest_reaction_by_r²SCAN+rVV10_at_250_C": {"equation": "H₂ → H* + H*", "doubts": ["Some of these results are doubtful; see the notes after them."], "sort": "scission of its H–H bond", "lengths_at_its_top_Å": {"H–H, parting": 1.14}, "bader_charge_of_the_gas's_atoms_at_its_end_e": -0.71, "barrier_eV": {"r²SCAN+rVV10": 0.06, "rev-vdW-DF2": 0.06, "optB88-vdW": 0.09, "spread": "0.03 eV"}, "top_eV": {"r²SCAN+rVV10": -0.27, "rev-vdW-DF2": -0.21, "optB88-vdW": -0.11, "spread": "0.16 eV (59%)"}, "reaction_energy_eV": {"r²SCAN+rVV10": -1.28, "rev-vdW-DF2": -0.98, "optB88-vdW": -0.89, "spread": "0.39 eV (30%)"}, "vibrations": "calculated", "notes_on_the_results": {"doubts": ["By r²SCAN+rVV10 at 250 °C its H could return within a second, so its rate holds only if that H is carried off."]}}, "log10_rate_of_the_fastest_reaction_per_site_per_second": {"r²SCAN+rVV10": [6.3, 6.2, 6.2], "rev-vdW-DF2": [6.2, 6.2, 6.1], "optB88-vdW": [6.1, 6.0, 5.9], "spread": [0.2, 0.2, 0.3]}}}, "co_reactant_on_what_the_precursor_leaves_at_250_C": {"SiO₂": {"the_fragment": "It's the product of O–H* + Ru(PhEt)(Et-chd) → O–Ru(PhEt)(Et-chd·H)*. The fragment is taken as given. By r²SCAN+rVV10 at 250 °C and 10 Pa it forms at 10^3.9 s⁻¹ for each site, and falls back at 10^7.6 s⁻¹. That first reaction has doubts of its own. ·H₂ marks a ligand that has taken up two hydrogens. An atom that is called the face's may be the fragment's.", "cell": "1.45 nm², 140 atoms before the gas, 1×1 k-points and 540 eV", "whole_molecule": {"shortest_distances_Å": {"its H to the face's O": 2.64}, "bader_charge_of_the_bound_molecule_e": 0.0, "binding_energy_eV": {"r²SCAN+rVV10": -0.07, "rev-vdW-DF2": -0.08, "optB88-vdW": -0.11, "HSE06-D3(BJ)": -0.09, "ωB97M-V": -0.09, "spread": "0.04 eV"}, "vibrations": "calculated", "desorption": {"log10_rate_constant_per_second": {"r²SCAN+rVV10": ["at once", "at once", "at once"], "rev-vdW-DF2": ["at once", "at once", "at once"], "optB88-vdW": [12.9, 12.9, 13.0], "HSE06-D3(BJ)": ["at once", "at once", 13.1], "ωB97M-V": ["at once", "at once", 13.1]}}}, "fastest_reaction_by_r²SCAN+rVV10_at_250_C": {"equation": "Ru(PhEt)(Et-chd·H)* + H₂ → RuH(PhEt)(Et-chd·H)* + H*, with that H on an atom that held the fragment, and then RuC₁₆H₂₄ leaves to the gas", "doubts": ["Some of these results are doubtful; see the notes after them."], "sort": "scission of its H–H bond across the fragment's bond to the face", "lengths_at_its_top_Å": {"H–H, parting": 0.75, "H–O, forming": 2.53, "Ru–H, forming": 3.1}, "barrier_eV": {"r²SCAN+rVV10": 0.83, "rev-vdW-DF2": 0.83, "optB88-vdW": 0.8, "HSE06-D3(BJ)": 0.71, "ωB97M-V": 0.74, "spread": "0.12 eV (14%)"}, "reaction_energy_with_the_by_product_in_the_gas_eV": {"r²SCAN+rVV10": 1.11, "rev-vdW-DF2": 1.04, "optB88-vdW": 1.51, "HSE06-D3(BJ)": 1.09, "ωB97M-V": 1.23, "spread": "0.47 eV (42%)"}, "desorption_barrier_of_the_by_product_eV": {"r²SCAN+rVV10": 1.49, "rev-vdW-DF2": 1.35, "optB88-vdW": 1.76, "HSE06-D3(BJ)": 1.61, "ωB97M-V": 1.59, "spread": "0.41 eV (28%)"}, "vibrations": "calculated and estimated", "log10_prefactor_per_second_at_250_C": 12.2, "notes_on_the_results": {"doubts": ["Its saddle is very loose, or another motion's.", "Its by-product was taken away and the rest relaxed. A short scan of any bond that held it met nothing harder than the reaction itself, but no saddle was searched for, so the rate is an upper limit.", "A path with a saddle 0.68 eV lower was passed over, for its poorer product or its other stages."]}}, "log10_rate_of_the_fastest_reaction_per_site_per_second": {"r²SCAN+rVV10": [-4.1, -2.4, -1.2], "rev-vdW-DF2": [-4.1, -2.4, -1.2], "optB88-vdW": [-3.3, -1.9], "HSE06-D3(BJ)": [-1.9, -0.7, 0.1], "ωB97M-V": [-3.2, -1.7, -0.4]}, "other_reactions": [{"equation": "Ru(PhEt)(Et-chd·H)* + H₂ → RuH(PhEt)* + Et-chd·H₂", "r²SCAN+rVV10": {"reaction_energy_with_the_by_product_in_the_gas_eV": 0.34}, "notes_on_the_results": {"doubts": ["A path with a saddle 0.34 eV lower was passed over, for its poorer product or its other stages."]}}, {"equation": "Ru(PhEt)(Et-chd·H)* + H₂ → Ru(Et-chd·H)(H₂)* + PhEt", "doubts": ["Some of these results are doubtful; see the notes after them."], "r²SCAN+rVV10": {"reaction_energy_with_the_by_product_in_the_gas_eV": 1.36}, "notes_on_the_results": {"doubts": ["Its top is a constrained structure, and no saddle."]}}]}}, "comparison": {"about": "These are calculated steps on ideal slabs, and no forecast of whether or where a film grows, even where the methods agree. A rule that we built on such steps called 22 of 50 published cases of selective deposition rightly (44%), where always saying “no selectivity” gets 25. What follows comes from the same states as the rates above. The precursor's uptake is how often an empty site gains it for at least a second. Where the bound molecule stays that long, every collision is assumed to count, less any that a calculated saddle before that state turns back. Otherwise it's the collisions times the chance of its likeliest reaction that leaves its central atom there. It has a range where a product can fall back or carry that atom off, or where the whole molecule, if it ignored its neighbours, would fill most sites but leaves within a second, as the further step that uses that state up takes a second or no time. Where r²SCAN+rVV10 has a by-product leave within that second, its calculated exit is the further step, and gives no range.", "log10_of_the_precursor's_uptake_on_Co(0001)_over_that_on_SiO₂": {"r²SCAN+rVV10": ["0.0 to 4.4", "0.2 to 7.4", "0.9 to 8.5"], "rev-vdW-DF2": ["0.5 to 6.6", "1.4 to 9.2", "2.1 to 9.3"], "optB88-vdW": [0.9, "0.0 to 4.6", "0.0 to 5.8"], "spread": [5.7, 4.6, 3.5]}, "at_250_C": "By r²SCAN+rVV10, on Co(0001) the precursor binds by 2.2 eV and stays, and is assumed to be taken up at every collision, which is an upper limit, as any barrier on its way in is left out. On Co(0001) its bound state already has a bond far longer than in the gas, and so is partly reacted. On SiO₂ the precursor is taken up by reacting (O–H* + Ru(PhEt)(Et-chd) → O–Ru(PhEt)(Et-chd·H)*), at very roughly 10^-3 s⁻¹, or at very roughly 10^4 s⁻¹ if that product, which can fall back, is used up at once. On SiO₂ the top is approximate, so the rate is rough. On SiO₂ part of that reaction's way has no calculated top, so the rate may be too high. On SiO₂ that reaction may have an easier way than the one that is given, so the rate may be too low. Its calculated uptake is left undecided between the two by r²SCAN+rVV10 and optB88-vdW, but at least tenfold faster on Co(0001) by rev-vdW-DF2."}, "run_times": {"about": "Measured hours of all the calculations that this pair draws on, most of which other records share. A card is a GPU.", "programs": ["dft", "dft", "PET-MAD-S 1.6.0", "PET-OMat-S 1.0.0", "simple-dftd3 1.7"], "r²SCAN+rVV10": {"core_hours": 3911.6, "card_hours": 0.61}, "rev-vdW-DF2": {"core_hours": 70.42}, "optB88-vdW": {"core_hours": 88.33}, "HSE06-D3(BJ)": {"core_hours": 30.07, "card_hours": 0.14}, "ωB97M-V": {"core_hours": 180.86, "card_hours": 0.37}, "searches, and other runs": {"core_hours": 574.71, "card_hours": 0.26}}}